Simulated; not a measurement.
{"step": "Rh(C2H4)2(acac)* → Rh(C2H4)(acac)* + C2H4*", "covered_by": "Al*, 18 in the cell, or 11.4 a nm²", "abbreviations": {"acac": "acetylacetonate, C5H7O2"}, "face": "Rh(111)", "about": "Part of a network of reactions for the thermal atomic layer deposition of Rh on itself. The slab was cut from the crystal at rev-vdW-DF2's lattice (a = 3.811 Å), and is 6.6 Å thick, with its lowest 50% of atoms held. In rev-vdW-DF2's tests of this slab with Cl, CO and an adatom, a finer k-mesh than the energies' moved an energy of adsorption by up to 0.01 eV (0.6%), a wider cell (where the site was the same) by 0.04 eV (2.1%), and more held layers by 0.06 eV (3.0%), where the percentages are of those energies' mean size. The clean slab has no moment in rev-vdW-DF2, but r²SCAN+rVV10 has a magnetic state that is 3 meV an atom lower, which isn't used.", "method": "Plane-wave PAW DFT in our DFT code. rev-vdW-DF2 made the structures and vibrations, from starts that learned potentials proposed, and r²SCAN+rVV10, optB88-vdW and RPBE are single points on those structures. optB88-vdW is close kin to rev-vdW-DF2, so their agreement shows little. RPBE has no dispersion, so it binds large fragments too weakly, to the slab and to each other. A star marks what is adsorbed. Energies are electronic, with no zero-point energy unless they say so. PET-MAD ran with D3 dispersion. The slab is Rh100, with its lowest 50 atoms held, in a cell of 1.57 nm² by 27.5 Å, with a dipole correction. Its k-mesh is 2×2 shifted for structures and 3×3 for energies, which are extrapolated from a Gaussian smearing of 0.2 eV. Each energy had a search for lower electronic states. rev-vdW-DF2's also tested for a magnet, and the other methods have spin only where it found one. In a bond or a structure the slab's atoms are marked (s) and the layer's (l), and z is from the slab's highest atom under the layer alone. Atoms count as bonded within 1.22 times the sum of their covalent radii plus 0.1 Å, and hollows of different stacking aren't told apart. Wavenumbers are with the slab held still, so by the reduced mass the stretch of a bond to one of its atoms is too low, by up to about half where that atom is much the lighter. The layer is held still too, so the stretch of a heavy atom's bond to one of its light atoms can be several times too low. The layer serves as the surface. Its atoms stay near their places in the lowest arrangement found in which all touch the slab, and none of the slab's moves by over about 1.8 Å. Each energy is taken against that layer alone. Whatever the equation names is added to the whole layer. Whether such a layer would form, or last at a process's temperature, isn't tested here. Each reactant and product is at its lowest found, in a cell of its own with the whole layer.", "the_layer_alone_in_rev-vdW-DF2": {"copies_by_their_bonds": {"Al to 3 Rh": 18}, "contacts_of_bonding_length_between_copies": {"Al–Al": 33}}, "search": "The learned potential PET-MAD began 32 scans, and refined the lowest. Another search began from a low pose of Rh(C2H4)2(acac)* that DFT had relaxed. DFT tried only the lowest few paths, and a lower one may exist. Moves between sites are taken to be faster than the step.", "known_errors": ["Against 15 barriers of small molecules on Ru, Rh, Ir and NiAl, derived from measurements (three are those of functionals that match molecular beams, one of them RPBE), the mean absolute error was 0.41 eV (46% of the mean size) in rev-vdW-DF2, 0.50 (55%) in r²SCAN+rVV10, 0.35 (39%) in optB88-vdW and 0.16 (18%) in RPBE. On average rev-vdW-DF2 put the 7 from the gas 0.56 eV (77%) too low, the 5 splittings on the surface 0.29 eV (31%) too low and the 3 recombinations 0.28 eV (22%) too high. In rev-vdW-DF2, 29 differences between them of over 0.2 eV (0.87 on average) were 58% off, and 86% had the right sign. So rev-vdW-DF2 missed our pass mark (0.2 eV and 25%, with differences under 50% off and 85% right in sign). RPBE met it. Trends between faces are barely tested. No measured case had a halogen, a precursor or a large ligand, or was on Mo or a silicide.", "In all 26 whole reactions that were checked against tabulated enthalpies (of metal halides, carbonyls and RuO₄), all four methods put the way from the gaseous precursor to the film too far uphill, by a mean 1.6 to 1.9 eV a molecule (47% to 57% of the mean size). Their spread doesn't show this error, and how it's shared among the steps is unknown.", "That check is of clean faces. Among spectators only two values were checked, water's binding among O on Ru and CO's barrier to burning among O on Rh (with 0.44 of a layer, against the measured 0.5), and the mean absolute error was 0.18 eV (20% of the mean size) in rev-vdW-DF2, 0.33 (37%) in r²SCAN+rVV10, 0.18 (21%) in optB88-vdW and 0.27 (30%) in RPBE. These are too few for a pass.", "A lower arrangement may exist. A fragment that is no step's reactant has seldom had such a start.", "Of 161 random states and tops on covered faces, a search twice as long from another seed found one lower by over 0.1 eV for 29 (18%), by 1.12 eV at most, and only a higher one for 25. It found one for 1 of the 2 that had none.", "In 14 random cases with no spin in the narrower cells, VASP's r²SCAN+rVV10 gave the saddles' heights over their two ends within 0.008 eV of this program's on average (1.0% of their mean size), and 0.04 eV at worst."], "outcome": "The top is a saddle that was converged on DFT's forces, with a negative curvature along its mode. DFT relaxations from its two sides gave the structures before and after it. Those could stop at 0.05 eV/Å, so either may be a shelf and no true minimum.", "top_above_the_reactants_eV": {"covered": {"rev-vdW-DF2": 0.71, "r²SCAN+rVV10": 0.8, "optB88-vdW": 0.65, "RPBE": 0.46, "range": "0.34 eV, 52% of their mean size (0.15 eV without RPBE)"}}, "top_above_the_free_molecule_eV": {"covered": {"rev-vdW-DF2": -4.0, "r²SCAN+rVV10": -4.48, "optB88-vdW": -4.17, "RPBE": -1.85, "range": "2.63 eV, 73% of their mean size (0.48 eV without RPBE)", "signs": "agree"}, "clean": {"rev-vdW-DF2": -2.08, "r²SCAN+rVV10": -2.67, "optB88-vdW": -2.06, "RPBE": 0.98}}, "rise_of_the_top_from_the_clean_face_eV": {"rev-vdW-DF2": -1.92, "r²SCAN+rVV10": -1.81, "optB88-vdW": -2.11, "RPBE": -2.82, "range": "1.01 eV, 47% of their mean size (0.30 eV without RPBE)", "signs": "agree"}, "rates": {"about": "By transition-state theory, at kT/h over the highest in free energy of the top and the two sides, with no tunnelling, diffusion or count of equivalent paths. Where two fragments meet, a constant is per site, and is to be multiplied by both coverages. The adsorbate's atoms vibrate harmonically on a rigid slab, with imaginary modes and those under 50 cm⁻¹ raised to that, which understates the entropy of what is loosely bound. They leave out the layer's own vibrations and the entropy of its arrangements. The products apart have no energy here, so no rise to them is counted.", "°C": [200, 300, 400], "forward": {"rev-vdW-DF2_zero_point_change_to_the_top_eV": -0.04, "rev-vdW-DF2_prefactor_over_the_top_at_300_°C_per_s": "2.6e+14", "log10_rate_constant_per_s": {"rev-vdW-DF2": [7.2, 8.5, 9.5], "r²SCAN+rVV10": [6.2, 7.8, 8.9], "optB88-vdW": [7.8, 9.0, 9.9], "RPBE": [9.8, 10.7, 11.3], "range": [3.6, 2.9, 2.4], "range_without_RPBE": [1.6, 1.2, 1.0]}}, "from_the_gas": {"about": "Of an ideal gas that is trapped at every collision, and then either leaves or takes this step, on 15 sites a nm².", "collisions_per_site_and_s_at_10_Pa": [5000.0, 4600.0, 4200.0], "log10_chance_per_collision": {"rev-vdW-DF2": [0.0, 0.0, 0.0], "r²SCAN+rVV10": [0.0, 0.0, 0.0], "optB88-vdW": [0.0, 0.0, 0.0], "RPBE": [0.0, 0.0, 0.0], "range": [0.0, 0.0, 0.0], "range_without_RPBE": [0.0, 0.0, 0.0]}}}, "in_rev-vdW-DF2": {"apart": {"Rh(C2H4)2(acac)*": "Rh to 3 Al; C to 1 Al (×3); O to 2 Al (×2)"}, "along_the_path": {"before": {"eV_against_the_top_on_the_structures_mesh": -0.7, "parting_Rh1–C2_Å": 2.22, "bonded": "Rh to 3 Al; C to 1 Al (×3); O to 2 Al (×2)"}, "top": {"eV_against_the_top_on_the_structures_mesh": 0.0, "parting_Rh1–C2_Å": 3.55, "bonded": "Rh to 3 Al; C to 1 Al (×2); O to 2 Al (×2)"}, "after": {"eV_against_the_top_on_the_structures_mesh": -1.07, "parting_Rh1–C2_Å": 4.67, "bonded": "Rh to 3 Al; C to 1 Al (×3); O to 2 Al (×2)"}}, "at_the_top": {"bonds_to_the_slab_Å": {"Rh1–Al(l)": [2.42, 2.51, 2.51], "C5–Al(l)": [2.24], "C18–Al(l)": [2.1], "O19–Al(l)": [1.83, 1.96], "O27–Al(l)": [1.85, 1.94]}, "own_bonds_Å": {"C2–C5": 1.38, "Rh1–C8": 2.23, "Rh1–C11": 2.2, "C8–C11": 1.4, "C14–C18": 1.53, "C18–O19": 1.5, "Rh1–C20": 2.29, "C18–C20": 1.51, "Rh1–C22": 2.27, "C20–C22": 1.4, "C22–C23": 1.5, "C22–O27": 1.42}, "bader_charge_e": -4.39, "bader_charges_e": {"Rh1": -1.22, "C2": -0.11, "C5": -0.4, "C8": -0.14, "C11": -0.12, "C14": 0.01, "C18": -0.18, "O19": -1.41, "C20": -0.07, "C22": 0.37, "C23": 0.04, "O27": -1.48}, "work_function_eV": {"the_layer_alone": 4.57, "with_it": 3.82}, "wavenumbers_cm-1": "80i 42 68 82 106 115 118 130 135 145 158 167 190 191 203 215 229 235 268 282 311 317 331 392 413 421 451 479 542 574 595 606 731 771 791 821 824 841 847 866 884 890 914 919 985 1000 1015 1053 1102 1139 1178 1187 1203 1227 1280 1350 1357 1387 1402 1417 1418 1427 1430 1474 1476 1488 2893 2923 2948 2979 2994 2999 3001 3006 3012 3013 3058 3072 3078 3100 3117", "structure_Å": "Rh1 0.00 0.00 3.84; C2 -3.25 -1.27 4.46; H3 -4.21 -0.76 4.63; H4 -2.34 -0.72 4.71; C5 -3.20 -2.53 3.91; H6 -2.27 -3.10 3.88; H7 -4.12 -3.11 3.79; C8 -0.78 1.84 4.82; H9 -1.83 1.70 5.10; H10 -0.59 2.75 4.24; C11 0.24 1.29 5.60; H12 1.25 1.72 5.58; H13 0.00 0.69 6.49; C14 4.30 -1.13 4.64; H15 4.20 -0.38 5.45; H16 4.35 -2.13 5.09; H17 5.27 -0.95 4.14; C18 3.13 -1.04 3.68; O19 3.12 0.37 3.14; C20 1.85 -1.18 4.48; H21 1.98 -0.85 5.52; C22 0.78 -2.07 4.32; C23 0.08 -2.66 5.51; H24 0.55 -3.64 5.73; H25 0.20 -2.02 6.39; H26 -0.98 -2.84 5.34; O27 0.66 -2.88 3.16; Al(l) -0.08 -1.60 1.91; Al(l) 1.50 0.67 2.07; Al(l) -1.39 0.93 1.96; Al(l) -3.07 -1.70 1.83; Al(l) 3.53 -2.05 1.89; Al(l) 4.29 0.83 1.83; Al(l) 1.37 -4.00 1.87"}}, "notes": ["On the clean face, the reactants are still whole on both sides of the saddle, so it only changes how they're bound.", "The two faces' tops are bound in unlike ways, so their difference includes a change of path."], "doubts": ["Some of these results are doubtful; see the notes after them."], "notes_on_the_results": {"doubts": ["Rh(C2H4)2(acac)* moves an atom of the slab or the layer by 1.31 Å, so it doesn't simply lie on the face as that was cut.", "On PET-MAD 12 of 112 starts of Rh(C2H4)2(acac)* broke up, so it may split as it lands. Its state is only the lowest that stayed whole.", "The top moves an atom of the slab or the layer by 1.37 Å, so it doesn't simply lie on the face as that was cut."]}, "run_times": ["a search for a fragment's layers with the learned potential PET-MAD (131 atoms): 1,475 s on 16 vCPUs (Intel Xeon).", "anneals by molecular dynamics, and relaxations with a learned potential, and not DFT (118 atoms): 59 s on one shared H100.", "relaxations with a learned potential, and not DFT (118 atoms): 1 s on one shared H100.", "rev-vdW-DF2 relaxation of a slab in our DFT code, 5 runs (118 atoms): 87 to 140 s each on 16 vCPUs (AMD EPYC, Intel Xeon).", "rev-vdW-DF2 single point on a slab in our DFT code, with a search for lower electronic states, 4 runs (118 to 145 atoms): 148 to 2,865 s each on 16 vCPUs (AMD EPYC, Intel Xeon).", "a search for a fragment's poses with the learned potential PET-MAD (145 atoms): 4,456 s on 16 vCPUs (Intel Xeon).", "a search for a step's saddles with the learned potential PET-MAD, 2 runs (145 atoms): 2,665 to 3,029 s each on 16 vCPUs (AMD EPYC).", "rev-vdW-DF2 search for a saddle and its ends in our DFT code, with the learned potential PET-MAD choosing the steps, 2 runs (145 atoms): 3,671 to 4,712 s each on 16 vCPUs (AMD EPYC).", "r²SCAN+rVV10 single point on a slab in our DFT code, with a search for lower electronic states, 2 runs (118 to 145 atoms): 437 to 591 s each on 16 vCPUs (AMD EPYC, Intel Xeon).", "optB88-vdW single point on a slab in our DFT code, with a search for lower electronic states, 2 runs (118 to 145 atoms): 115 to 139 s each on 16 vCPUs (AMD EPYC).", "RPBE single point on a slab in our DFT code, with a search for lower electronic states, 2 runs (118 to 145 atoms): 100 to 132 s each on 16 vCPUs (AMD EPYC, Intel Xeon).", "rev-vdW-DF2 force constants of an adsorbate by finite differences in our DFT code, 5 runs (145 atoms): 1,193 to 1,452 s each on 16 vCPUs (AMD EPYC)."]}